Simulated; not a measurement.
{"title": "Dissociative adsorption, on bare Rh(111): Ni(CO)₄ dissociates at its bond to CO", "sort": "dissociative adsorption", "process": "Steps of this sort occur in chemical vapour and atomic layer deposition. These molecules and this surface are one of many combinations that were calculated for comparison, and need not be a working process.", "equation": "Ni(CO)₄ → Ni(CO)₃* + CO*", "notation": "A star marks what is bound to the surface. CO is carbonyl.", "surface": "bare Rh(111)", "molecules": ["Ni(CO)₄, tetracarbonylnickel"], "series": [{"series": "on several surfaces: Ni(CO)₄ dissociates at its bond to CO", "what_changes": "the surface", "here": "bare Rh(111)"}], "method": {"slab": "The slab was cut from the bulk crystal, with 4 atomic layers. The lowest 2 are held at the bulk's places. The cell has r²SCAN+rVV10's own lattice constants. For this record DFT relaxed all but the 32 held atoms of the slab's 64 (Rh₆₄), in a periodic cell of 10.71 by 10.71 Å at 120° (0.99 nm²) that is 27.5 Å high.", "dft": "Plane-wave PAW DFT in our DFT code, with a cutoff of 540 eV (around which the plane waves fade out), a 3×3 mesh of k-points centred on Γ, Gaussian smearing of 0.2 eV and a dipole correction. Each gas is one molecule in a box, at the same cutoff. Structures were converged on r²SCAN+rVV10's own forces, to 0.03 eV/Å unless a doubt says otherwise, by our optimiser, in which a learned potential only chooses the next point. Each energy is then a single point with a search for lower electronic states, magnetic ones included. That search keeps the metal's magnetic order. The values in rev-vdW-DF2 and RPBE are such single points on r²SCAN+rVV10's structures, and not those methods' own minima or saddles. RPBE has no dispersion term, so can put a state that dispersion binds, as it does a large adsorbed molecule, far too high.", "search": "Paths were searched with the potential PET-MAD (PET-MAD-S 1.6, learned from r²SCAN without spin), with D3(BJ) added. From 6 choices of reacting atoms it relaxed 194 poses with the bonds half made, tried to climb from 12 of them to saddles, and drove the bonds from 20 other starts, and found 31 paths, repeats included. The choices were of these sorts: over one Rh atom; with the molecule's Ni brought to a Rh atom bonded to nine Rh, and its C to a Rh atom bonded to nine Rh; with only the ligand brought to a Rh atom bonded to nine Rh. A second learned potential made 131 further searches for saddles and relaxed 200 poses of the adsorbed gas. 8 of the lowest paths were then tried in DFT. The record gives one that runs downhill from the gas if there is one, and otherwise the lowest, preferring those without side reactions. A lower path, or another reaction altogether, may exist. Any barrier between the gas and the path's start wasn't searched for in DFT.", "zero_point_terms": "They are harmonic, from the vibrations of 10 atoms at and around the reacting bonds, with all the others held. Each is for r²SCAN+rVV10's own states, and needn't suit a method whose value is between others."}, "known_errors": ["This sort of step missed our check against measurements. Against 10 barriers from the gas to the dissociation of H₂, CH₄ and NH₃ on elemental metals, derived from experiments, r²SCAN+rVV10 was off by 0.34 eV on average (55% of their mean size), and too low in 9. Of 24 differences over 0.3 eV between those cases, r²SCAN+rVV10 had the right sign in 24, and was off by 0.26 eV (35%) on average. Most of the references are for a rigid face, where ours relaxes. That of H₂ on Ru is on the way in from the gas, where ours is a later saddle. No precursor was checked.", "In 97 random steps of this kind, searched with one potential, a second search with twice the tries found a path more than 0.1 eV lower, or one with no barrier, in 16, where barriers averaged 0.9 eV. Three slower ones hadn't ended, and neither search can find a mechanism that wasn't among its routes.", "On our structures, mostly of non-metals, VASP's single points repeated 133 of r²SCAN+rVV10's barriers to 0.008 eV on average (1% of their mean size), and 159 reaction energies to 0.012 eV (1%). A finer k-mesh moved such values by under 0.01 eV on average (under 1%), and by 0.17 eV at most.", "Energies are electronic ones, extrapolated to no smearing, with no zero-point, thermal or entropy terms and no spin–orbit coupling. They hold for this slab and coverage, and the slab's size wasn't varied for this case."], "doubts": ["Some of these results are doubtful; see the notes after them."], "reacting_bonds": {"site_and_mechanism": "with only the ligand brought to a Rh atom bonded to nine Rh", "bonds_to_break": ["Ni65–C66"], "pairs_that_the_search_drew_together": ["C66–Rh55"]}, "outcome": "No barrier was found along this path. DFT followed it downhill to the reacted state. It starts 3.95 eV below the reactants apart, with the gas's nearest atom 1.9 Å from one of the surface's. That took a rough scan of the bonds' lengths out of a shallow minimum, which rose by no more than 0.01 eV.", "values": [{"quantity": "barrier from the path's start to its end", "definition": "No saddle was found, in r²SCAN+rVV10. The other methods didn't test that.", "eV": {"r²SCAN+rVV10": 0.0}}, {"quantity": "adsorption energy", "definition": "The energy of the path's start less that of the reactants apart. It's negative where the gas binds, before it reacts. Only places near the reacting sites were searched.", "eV": {"r²SCAN+rVV10": -3.95, "rev-vdW-DF2": -3.43, "RPBE": -1.88}, "agreement": "The slab's 2 methods with dispersion agree on the sign, and span 0.52 eV, or 13% of r²SCAN+rVV10's value. RPBE, without dispersion, has the same sign as r²SCAN+rVV10.", "zero_point_term_to_add_eV": {"r²SCAN+rVV10": -0.02}}, {"quantity": "reaction energy", "definition": "The energy of the path's end less that of the reactants apart. It's negative where the step releases energy. The product is the minimum in which this path ends, and may not be the lowest.", "eV": {"r²SCAN+rVV10": -4.27, "rev-vdW-DF2": -3.79, "RPBE": -2.17}, "agreement": "The slab's 2 methods with dispersion agree on the sign, and span 0.48 eV, or 11% of r²SCAN+rVV10's value. RPBE, without dispersion, has the same sign as r²SCAN+rVV10.", "zero_point_term_to_add_eV": {"r²SCAN+rVV10": -0.02}}], "notes": ["A separate search over sites and conformers found no product of this equation alone that lies more than 0.05 eV below this path's.", "In rev-vdW-DF2 the atoms' moments differ much from r²SCAN+rVV10's in the surface before the step, the path's start and the path's end.", "In RPBE the atoms' moments differ much from r²SCAN+rVV10's in the surface before the step, the path's start and the path's end."], "states": {"about": "All of these are r²SCAN+rVV10's, unless a key names another method. An atom's number is its place in the cell, and a bonded neighbour is any atom within about 1.3 times the sum of the covalent radii, which at a saddle can be a mere contact. Energies count from the surface before the step, with any arriving gas far away. Stiff vibrations are the harmonic ones above 1300 cm⁻¹, of the atoms around the reacting bonds alone. Atoms' moments are Hirshfeld's. Where a molecule has no bound empty level, its LUMO is a state of its box. A d band's centre is taken from 10 eV below the Fermi level to 5 eV above. The dipole is the whole cell's, and is positive where its positive end is on top.", "in_order": [{"state": "the surface before the step", "is": "a minimum", "bonded_neighbours_Å": {"Rh55": "9 Rh at 2.66 to 2.68"}, "bader_charges_e": {"Rh55": -0.05}, "moments_muB": {"cell": 0.5, "Rh55": -0.46}, "work_function_eV": 5.22, "d_band_centres_from_the_fermi_level_eV": {"Rh55": -1.95}, "cell's_moment_by_method_muB": {"r²SCAN+rVV10": 0.5, "rev-vdW-DF2": 0.0, "RPBE": 0.0}, "dipole_e_Å": 0.01}, {"state": "the arriving gas", "is": "a molecule of NiC₄O₄", "lengths_Å": {"Ni65–C66": 1.79}, "stiff_vibrations_per_cm": [2095, 2095, 2096, 2170], "bonded_neighbours_Å": {"Ni65": "C72 1.79, C68 1.79, C70 1.79, C66 1.79", "C66": "O67 1.14, Ni65 1.79"}, "bader_charges_e": {"Ni65": 0.61, "C66": 1.03}, "homo_lumo_gap_eV": {"r²SCAN+rVV10": 4.84}}, {"state": "the path's start", "is": "a minimum", "energy_eV": -3.95, "lengths_Å": {"Ni65–C66": 2.06, "C66–Rh55": 1.89}, "stiff_vibrations_per_cm": [1884, 1888, 1901, 2134], "bonded_neighbours_Å": {"Rh55": "C66 1.89, Ni65 2.58, 9 Rh at 2.67 to 2.79", "Ni65": "C72 1.77, C70 2.03, C68 2.06, C66 2.06, Rh59 2.57, Rh54 2.57, Rh55 2.58", "C66": "O67 1.17, Rh55 1.89, Ni65 2.06"}, "bader_charges_e": {"Rh55": 0.04, "Ni65": 0.51, "C66": 0.9, "sum over the atoms from the gas": -0.37}, "moments_muB": {"cell": 1.28, "Rh55": -0.09, "Ni65": 0.01, "C66": 0.0}, "work_function_eV": 5.61, "dipole_e_Å": -0.21, "other_bonds_since_the_reactants": "Rh54–Ni65, Rh54–C68, Rh55–Ni65, Rh59–Ni65 and Rh59–C70 formed"}, {"state": "the path's end", "is": "a minimum", "energy_eV": -4.27, "lengths_Å": {"Ni65–C66": 3.24, "C66–Rh55": 2.06}, "stiff_vibrations_per_cm": [1751, 1880, 1895, 2129], "bonded_neighbours_Å": {"Rh55": "C66 2.06, Ni65 2.58, 9 Rh at 2.70 to 2.72", "Ni65": "C72 1.77, C68 1.95, C70 1.95, Rh59 2.52, Rh54 2.52, Rh55 2.58", "C66": "O67 1.18, Rh55 2.06, Rh51 2.06, Rh56 2.06"}, "bader_charges_e": {"Rh55": 0.0, "Ni65": 0.5, "C66": 0.77, "sum over the atoms from the gas": -0.48}, "moments_muB": {"cell": 1.07, "Rh55": -0.16, "Ni65": 0.0, "C66": 0.0}, "work_function_eV": 5.75, "dipole_e_Å": -0.29, "other_bonds_since_the_reactants": "Rh51–C66, Rh54–Ni65, Rh54–C68, Rh55–Ni65, Rh56–C66, Rh59–Ni65 and Rh59–C70 formed"}]}, "structures": {"about": "Positions in Å of the reacting groups and the atoms that hold them, with the vacuum along +z. The slab is periodic in its plane, so two bonded atoms may be printed a cell apart. The minima and saddles are r²SCAN+rVV10's.", "the path's start": "Rh51 2.65 1.55 12.49; Rh54 6.70 -0.83 12.68; Rh55 5.31 1.57 12.68; Rh56 4.00 3.89 12.48; Rh59 8.08 1.57 12.68; Ni65 6.70 0.78 14.69; C66 4.94 1.82 14.52; O67 4.29 2.22 15.39; C68 6.69 -1.27 14.52; O69 6.68 -2.04 15.39; C70 8.46 1.78 14.52; O71 9.15 2.16 15.39; C72 6.70 0.77 16.46; O73 6.69 0.77 17.59", "the path's end": "Rh51 2.65 1.53 12.56; Rh54 6.69 -0.82 12.67; Rh55 5.35 1.55 12.59; Rh56 4.02 3.90 12.56; Rh59 8.07 1.57 12.67; Ni65 6.73 0.76 14.63; C66 3.99 2.34 13.91; O67 3.92 2.38 15.09; C68 6.76 -1.19 14.56; O69 6.82 -1.98 15.41; C70 8.42 1.70 14.56; O71 9.14 2.04 15.41; C72 6.23 1.05 16.31; O73 5.91 1.23 17.38"}, "notes_on_the_results": {"doubts": ["In r²SCAN+rVV10 this slab is slightly lower with weak magnetic moments, which are probably an artefact of the functional."]}, "run_times": ["search for the step's paths with the learned potential PET-MAD and D3(BJ) (73 atoms): 994 s on 16 vCPUs (AMD EPYC).", "first guesses at the step's saddles with the learned potential PET-MAD and D3(BJ) (73 atoms): 292 s on 16 vCPUs (AMD EPYC).", "searches for saddles and their ends with a learned potential, and not DFT, 3 runs (73 atoms): 2 to 61 s each on one shared H100.", "turning groups about their bonds, with no energies: 2 s on 4 vCPUs (AMD EPYC).", "relaxations with a learned potential, and not DFT, 2 runs (73 atoms): 39 to 46 s each on one shared H100.", "checks of the proposed structures with the learned potential PET-MAD and D3(BJ), 2 runs (73 atoms): 14 to 123 s each on 8 vCPUs (AMD EPYC).", "r²SCAN+rVV10 relaxation in our DFT code, with the learned potential PET-MAD choosing the steps (64 atoms): 126 s on 16 vCPUs (AMD EPYC).", "r²SCAN+rVV10 single point in our DFT code, with a search for lower electronic states (64 atoms): 2,441 s on 16 vCPUs (AMD EPYC).", "r²SCAN+rVV10 relaxation in our DFT code, with the learned potential PET-MAD choosing the steps, 8 runs (64 to 73 atoms): 311 to 1,207 s each on 32 vCPUs (AMD EPYC, AMD EPYC 9755, Intel Xeon).", "r²SCAN+rVV10 single point in our DFT code, with a search for lower electronic states, 10 runs (64 to 73 atoms): 328 to 575 s each on 32 vCPUs (AMD EPYC, AMD EPYC 9755, Intel Xeon).", "r²SCAN+rVV10 relaxation of a molecule in our DFT code, with the learned potential PET-MAD choosing the steps (9 atoms): 34 s on 8 vCPUs (AMD EPYC).", "r²SCAN+rVV10 single point of a molecule in our DFT code, with a search for lower electronic states (9 atoms): 33 s on 8 vCPUs (AMD EPYC).", "r²SCAN+rVV10 search for saddles and their ends in our DFT code, with the learned potential PET-MAD choosing the steps (73 atoms): 13,597 s on 32 vCPUs (AMD EPYC 9755).", "search for the lowest product with the learned potential PET-MAD and D3(BJ) (73 atoms): 239 s on 16 vCPUs (AMD EPYC).", "rev-vdW-DF2 single point of a molecule in our DFT code, with a search for lower electronic states (9 atoms): 54 s on 8 vCPUs (Intel Xeon).", "RPBE single point of a molecule in our DFT code, with a search for lower electronic states (9 atoms): 12 s on 8 vCPUs (AMD EPYC).", "rev-vdW-DF2 single point in our DFT code, with a search for lower electronic states (64 atoms): 107 s on 32 vCPUs (AMD EPYC).", "RPBE single point in our DFT code, with a search for lower electronic states (64 atoms): 135 s on 32 vCPUs (AMD EPYC).", "rev-vdW-DF2 single points on 2 structures in our DFT code, with a search for lower electronic states (73 atoms): 446 s on 32 vCPUs (Intel Xeon).", "RPBE single points on 2 structures in our DFT code, with a search for lower electronic states (73 atoms): 537 s on 32 vCPUs (AMD EPYC 9755).", "r²SCAN+rVV10 force constants by finite differences in our DFT code, 3 runs (64 to 73 atoms): 475 to 3,360 s each on 32 vCPUs (Intel Xeon).", "r²SCAN+rVV10 force constants by finite differences in our DFT code (9 atoms): 457 s on 8 vCPUs (Intel Xeon)."]}